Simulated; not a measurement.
{"step": "Si3H8* → SiH3SiH2SiH2* + H*", "covered_by": "Me-amd*, 4 in the cell, or 2.7 a nm²", "abbreviations": {"Me-amd": "N,N'-dimethylacetamidinate, C4H9N2"}, "face": "CoSi₂(111)", "about": "Part of a network of reactions for the thermal atomic layer deposition of CoSi2 on itself. The slab was cut from the crystal at rev-vdW-DF2's lattice (a = 5.349 Å), and is 10.7 Å thick, with its lowest 50% of atoms held and Si outermost. In rev-vdW-DF2 it had the lowest surface energy of 18 endings of 9 low-index faces that aren't polar, each in its smallest cell, at chemical potentials midway between those of the film's equilibria with its two neighbouring solids. In rev-vdW-DF2's tests of this slab with Cl, CO and an adatom, a finer k-mesh than the energies' moved an energy of adsorption by up to 0.02 eV (1.6%), a wider cell (where the site was the same) by 0.01 eV (1.2%), and more held layers by 0.09 eV (7.5%), where the percentages are of those energies' mean size.", "method": "Plane-wave PAW DFT in our DFT code. rev-vdW-DF2 made the structures and vibrations, from starts that learned potentials proposed, and r²SCAN+rVV10, optB88-vdW and RPBE are single points on those structures. optB88-vdW is close kin to rev-vdW-DF2, so their agreement shows little. RPBE has no dispersion, so it binds large fragments too weakly, to the slab and to each other. A star marks what is adsorbed. Energies are electronic, with no zero-point energy unless they say so. PET-MAD ran with D3 dispersion. The slab is Co48Si96, with its lowest 72 atoms held, in a cell of 1.49 nm² by 32.5 Å, with a dipole correction. Its k-mesh is 2×2 shifted for structures and 3×3 shifted for energies, which are extrapolated from a Gaussian smearing of 0.2 eV. Each energy had a search for lower electronic states. rev-vdW-DF2's also tested for a magnet, and the other methods have spin only where it found one. In a bond or a structure the slab's atoms are marked (s) and the layer's (l), and z is from the slab's highest atom under the layer alone. Atoms count as bonded within 1.22 times the sum of their covalent radii plus 0.1 Å, and hollows of different stacking aren't told apart. Wavenumbers are with the slab held still, so by the reduced mass the stretch of a bond to one of its atoms is too low, by up to about half where that atom is much the lighter. The layer is held still too, so the stretch of a heavy atom's bond to one of its light atoms can be several times too low. The layer's copies are spectators, and whatever the equation names is added to them. Every structure has that same count, which stay whole on the slab but are arranged anew, and its energy is taken against the layer alone, as its own search arranged it, which needn't be the lowest way. What is added can squeeze the spectators into the rest of a small cell, which can cost more than on a wide face at this coverage. Only a metal atom that is added, bare or in a complex, may bond to spectators, and not if one of its ligands is their like. Any other bond to one counts as another species, and so as another step. Whether such a layer would form, or last at a process's temperature, isn't tested here. Each reactant and product is at its lowest found, in a cell of its own with the whole layer. But Si3H8* was sought by landing the free molecule, so a lower form may lie behind a barrier. A path may pass through such a form, and the values still count from the given one.", "the_layer_alone_in_rev-vdW-DF2": {"copies_by_their_bonds": {"N to 1 Co; N to 1 Si": 3, "N to 1 Co and 1 Si; N to 1 Si": 1}}, "search": "The learned potential PET-MAD began 18 scans and 40 guesses with the bonds half made, tried tops in 80 further arrangements of the spectators, and refined the lowest. DFT tried 2 of its lowest paths, and a lower one may exist. Moves between sites, of the spectators too, are taken to be faster than the step.", "known_errors": ["Against 15 barriers of small molecules on Ru, Rh, Ir and NiAl, derived from measurements (three are those of functionals that match molecular beams, one of them RPBE), the mean absolute error was 0.41 eV (46% of the mean size) in rev-vdW-DF2, 0.50 (55%) in r²SCAN+rVV10, 0.35 (39%) in optB88-vdW and 0.16 (18%) in RPBE. On average rev-vdW-DF2 put the 7 from the gas 0.56 eV (77%) too low, the 5 splittings on the surface 0.29 eV (31%) too low and the 3 recombinations 0.28 eV (22%) too high. In rev-vdW-DF2, 29 differences between them of over 0.2 eV (0.87 on average) were 58% off, and 86% had the right sign. So rev-vdW-DF2 missed our pass mark (0.2 eV and 25%, with differences under 50% off and 85% right in sign). RPBE met it. Trends between faces are barely tested. No measured case had a halogen, a precursor or a large ligand, or was on Mo or a silicide.", "That check is of clean faces. Among spectators only two values were checked, water's binding among O on Ru and CO's barrier to burning among O on Rh (with 0.44 of a layer, against the measured 0.5), and the mean absolute error was 0.18 eV (20% of the mean size) in rev-vdW-DF2, 0.33 (37%) in r²SCAN+rVV10, 0.18 (21%) in optB88-vdW and 0.27 (30%) in RPBE. These are too few for a pass.", "A lower arrangement may exist. A fragment that is no step's reactant has seldom had such a start.", "Of 161 random states and tops on covered faces, a search twice as long from another seed found one lower by over 0.1 eV for 29 (18%), by 1.12 eV at most, and only a higher one for 25. It found one for 1 of the 2 that had none.", "In 14 random cases with no spin in the narrower cells, VASP's r²SCAN+rVV10 gave the saddles' heights over their two ends within 0.008 eV of this program's on average (1.0% of their mean size), and 0.04 eV at worst."], "outcome": "The top is a saddle that was converged on DFT's forces, with a negative curvature along its mode. DFT relaxations from its two sides gave the structures before and after it. Those could stop at 0.05 eV/Å, so either may be a shelf and no true minimum.", "top_above_the_reactants_eV": {"covered": {"rev-vdW-DF2": 0.74, "r²SCAN+rVV10": 0.65, "optB88-vdW": 0.86, "RPBE": 1.65, "range": "1.00 eV, 103% of their mean size (0.21 eV without RPBE)"}, "clean": {"rev-vdW-DF2": 0.32, "r²SCAN+rVV10": 0.22, "optB88-vdW": 0.37, "RPBE": 0.37}}, "top_above_the_free_molecule_eV": {"covered": {"rev-vdW-DF2": 0.23, "r²SCAN+rVV10": 0.14, "optB88-vdW": 0.17, "RPBE": 2.12, "range": "1.98 eV, 298% of their mean size (0.09 eV without RPBE)", "signs": "agree"}, "clean": {"rev-vdW-DF2": -0.2, "r²SCAN+rVV10": -0.28, "optB88-vdW": -0.26, "RPBE": 0.66}}, "top_above_the_products_eV": {"covered": {"rev-vdW-DF2": 1.58, "r²SCAN+rVV10": 1.57, "optB88-vdW": 1.62, "RPBE": 2.0, "range": "0.43 eV, 25% of their mean size (0.05 eV without RPBE)"}, "clean": {"rev-vdW-DF2": 1.35, "r²SCAN+rVV10": 1.53, "optB88-vdW": 1.21, "RPBE": 1.21}}, "reaction_energy_eV": {"covered": {"rev-vdW-DF2": -0.84, "r²SCAN+rVV10": -0.92, "optB88-vdW": -0.77, "RPBE": -0.35, "range": "0.57 eV, 79% of their mean size (0.15 eV without RPBE)", "signs": "agree"}, "clean": {"rev-vdW-DF2": -1.03, "r²SCAN+rVV10": -1.3, "optB88-vdW": -0.84, "RPBE": -0.84}}, "rise_of_the_top_from_the_clean_face_eV": {"rev-vdW-DF2": 0.44, "r²SCAN+rVV10": 0.41, "optB88-vdW": 0.43, "RPBE": 1.47, "range": "1.06 eV, 154% of their mean size (0.03 eV without RPBE)", "signs": "agree"}, "rates": {"about": "By transition-state theory, at kT/h over the highest in free energy of the top and the two sides, with no tunnelling, diffusion or count of equivalent paths. Where two fragments meet, a constant is per site, and is to be multiplied by both coverages. The adsorbate's atoms vibrate harmonically on a rigid slab, with imaginary modes and those under 50 cm⁻¹ raised to that, which understates the entropy of what is loosely bound. They leave out the layer's own vibrations and the entropy of its arrangements.", "°C": [200, 300, 400], "forward": {"rev-vdW-DF2_zero_point_change_to_the_top_eV": -0.07, "rev-vdW-DF2_prefactor_over_the_top_at_300_°C_per_s": "2.9e+11", "log10_rate_constant_per_s": {"rev-vdW-DF2": [4.4, 5.6, 6.5], "r²SCAN+rVV10": [5.2, 6.3, 7.1], "optB88-vdW": [3.0, 4.5, 5.5], "RPBE": [-5.4, -2.5, -0.4], "range": [10.6, 8.8, 7.5], "range_without_RPBE": [2.2, 1.8, 1.6]}}, "backward": {"rev-vdW-DF2_zero_point_change_to_the_top_eV": -0.03, "rev-vdW-DF2_prefactor_over_the_top_at_300_°C_per_s": "6.0e+12", "log10_rate_constant_per_s": {"rev-vdW-DF2": [-3.8, -0.9, 1.2], "r²SCAN+rVV10": [-3.7, -0.8, 1.3], "optB88-vdW": [-4.3, -1.3, 0.9], "RPBE": [-8.3, -4.6, -2.0], "range": [4.6, 3.8, 3.3], "range_without_RPBE": [0.6, 0.5, 0.4]}}, "from_the_gas": {"about": "Of an ideal gas that is trapped at every collision, and then either leaves or takes this step, on 15 sites a nm². It assumes a free way to where the path begins, which may be a ready hole in the layer, so the real chance may be orders of magnitude lower.", "collisions_per_site_and_s_at_10_Pa": [8400.0, 7600.0, 7000.0], "log10_chance_per_collision_if_the_way_in_is_free": {"rev-vdW-DF2": [-7.6, -7.1, -6.7], "r²SCAN+rVV10": [-6.6, -6.3, -6.0], "optB88-vdW": [-7.0, -6.6, -6.3], "RPBE": [-27.8, -23.8, -20.9], "range": [21.2, 17.5, 14.9], "range_without_RPBE": [1.0, 0.8, 0.7]}}}, "in_rev-vdW-DF2": {"apart": {"Si3H8*": "it lies clear of the slab", "H*": "H to 1 Co and 1 Si", "SiH3SiH2SiH2*": "Si to 1 Co and 2 Si"}, "along_the_path": {"before": {"eV_against_the_top_on_the_structures_mesh": -0.57, "parting_Si8–H11_Å": 1.49, "bonded": "it lies clear of the slab"}, "top": {"eV_against_the_top_on_the_structures_mesh": 0.0, "parting_Si8–H11_Å": 1.72, "bonded": "Si to 1 Si; H to 1 Si"}, "after": {"eV_against_the_top_on_the_structures_mesh": -1.06, "parting_Si8–H11_Å": 2.71, "bonded": "Si to 1 Si; H to 1 Co"}}, "at_the_top": {"bonds_to_the_slab_Å": {"Si8–Si(s)": [2.74], "H11–Si(s)": [1.73]}, "own_bonds_Å": {"Si1–H2": 1.5, "Si1–H3": 1.5, "Si1–H4": 1.5, "Si1–Si5": 2.36, "Si5–H6": 1.5, "Si5–H7": 1.49, "Si5–Si8": 2.33, "Si8–H9": 1.49, "Si8–H10": 1.53, "Si8–H11": 1.72}, "bader_charge_e": -0.4, "bader_charges_e": {"Si1": 1.81, "Si5": 1.3, "Si8": 1.63}, "work_function_eV": {"the_layer_alone": 2.35, "with_it": 2.76}, "wavenumbers_cm-1": "444i 47 74 76 102 113 120 147 321 381 394 433 469 483 516 590 646 691 709 756 846 887 901 911 925 1249 1950 2088 2127 2131 2135 2154 2159", "to_the_nearest_spectators_Å": ["H7–H(l) 2.18", "Si8–H(l) 2.77", "Si1–H(l) 2.78"], "structure_Å": "Si1 0.00 0.00 5.19; H2 -1.47 -0.30 5.35; H3 0.47 0.58 6.49; H4 0.69 -1.32 5.03; Si5 0.47 1.50 3.44; H6 0.61 2.80 4.16; H7 -0.66 1.62 2.47; Si8 2.51 0.96 2.44; H9 2.61 -0.53 2.43; H10 3.40 1.39 3.61; H11 3.58 1.66 1.30; Si(s) 2.62 1.89 -0.13; H(l) -2.61 1.24 3.37; H(l) 2.82 3.64 3.05; H(l) -0.53 -1.08 2.68"}}, "notes": ["Some of the clean face's values are from a cell of another width.", "On the clean face, the saddle's mode hardly changes the reacting Si–H distance, so it's mainly another motion, such as a turn, a slide or an approach to the slab.", "In RPBE the reactant lies above the free molecule at this structure, so barriers and rates from that state mean little there."], "doubts": ["Some of these results are doubtful; see the notes after them."], "notes_on_the_results": {"doubts": ["SiH3SiH2SiH2* on the clean face has a pose 0.38 eV lower in rev-vdW-DF2 that counts as broken, though its Si–H distance is only 2.06 Å, so its energy depends on where a bond is taken to end.", "In rev-vdW-DF2 2 of 4 starts of SiH3SiH2SiH2* on the clean face didn't stay as they were. The lowest of those became SiH3SiHSiH2* + H*, 0.38 eV below the given state, which may be short-lived."]}, "run_times": ["a search for a fragment's layers with the learned potential PET-MAD (249 atoms): 7,604 s on 16 vCPUs (AMD EPYC).", "anneals by molecular dynamics, and relaxations with a learned potential, and not DFT (204 atoms): 134 s on one shared H100.", "relaxations with a learned potential, and not DFT (204 atoms): 2 s on one shared H100.", "rev-vdW-DF2 relaxation of a slab in our DFT code, 4 runs (204 atoms): 276 to 642 s each on 16 vCPUs (AMD EPYC).", "rev-vdW-DF2 single point on a slab in our DFT code, with a search for lower electronic states, 3 runs (204 to 215 atoms): 366 to 492 s each on 32 vCPUs (AMD EPYC, Intel Xeon).", "a search for a fragment's poses with the learned potential PET-MAD (155 atoms): 873 s on 16 vCPUs (AMD EPYC).", "a search for a step's saddles with the learned potential PET-MAD, 2 runs (155 to 215 atoms): 2,977 to 7,160 s each on 16 vCPUs (Intel Xeon).", "a search for a fragment's poses among spectators with the learned potential PET-MAD (215 atoms): 1,480 s on 16 vCPUs (AMD EPYC).", "rev-vdW-DF2 search for a saddle and its ends in our DFT code, with the learned potential PET-MAD choosing the steps (215 atoms): 1,517 s on 16 vCPUs (AMD EPYC).", "r²SCAN+rVV10 single point on a slab in our DFT code, with a search for lower electronic states, 2 runs (204 to 215 atoms): 215 to 314 s each on 32 vCPUs (AMD EPYC, Intel Xeon).", "optB88-vdW single point on a slab in our DFT code, with a search for lower electronic states, 2 runs (204 to 215 atoms): 92 to 161 s each on 32 vCPUs (AMD EPYC, Intel Xeon).", "RPBE single point on a slab in our DFT code, with a search for lower electronic states, 2 runs (204 to 215 atoms): 42 to 120 s each on 32 vCPUs (AMD EPYC, Intel Xeon).", "rev-vdW-DF2 single point on a slab in our DFT code, with a search for lower electronic states (204 atoms): 53 s on 16 vCPUs (AMD EPYC).", "rev-vdW-DF2 force constants of an adsorbate by finite differences in our DFT code, 2 runs (215 atoms): 1,355 to 3,055 s each on 16 vCPUs (Intel Xeon)."]}